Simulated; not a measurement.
{"film": "amorphous In–Ga–Zn oxide (In:Ga:Zn = 3:1:1)", "defect": "one H in an oxygen vacancy", "method": "Plane-wave PAW DFT in VASP 6.6.1, with the potentials In_d, Ga_d_GW, Zn, O and H, at 450 eV, in a periodic amorphous cell of about 72 metal atoms, made self-consistent at the one k-point (¼, ¼, ¼). Each run begins with a rough one in PBEsol, which in a charged cell gives a BRMIX warning, as it starts from neutral atoms. Every run is a single point at a structure that r²SCAN relaxed in our DFT code, in a cell that a learned potential had quenched. A defect's structure is a minimum from a search about one site. It needn't be the lowest there, nor its charge the stable one. The cell has one defect for about 100 O, and a uniform background cancels any charge. Its O are matched to the perfect film's by the least movement, which also names any vacant site, and a distance from the defect is from the nearest of that site and its H. r²SCAN and LAK are meta-GGAs, and HSE06 is a screened hybrid. A shift is a core electron's binding energy, as XPS sees it, less its element's mean in the perfect cell. An initial-state shift has no hole, and is that of the depth of r²SCAN's 1s level, for the metals too. A shift with the hole comes from the cost in total energy of taking an electron from one atom's O 1s, In 3d, Ga 2p or Zn 2p shell and out of the cell, while the valence electrons relax, without spin, and the atoms and the other core electrons are held. That cost less the 1s level's depth is set against its mean over eight O, or two atoms of that metal, drawn at random from the perfect cell, and the difference is added to the initial-state shift. A defect's cell is aligned with the perfect one on the levels of the half of the atoms that lie furthest from the defect. The atoms described are any hydroxyl's O, the nearest metal to any H on metal and, where electrons are trapped, the nearby metal or pair of metals whose spheres gain most s electrons in r²SCAN. Beside an H, those must also match the metals that hold the electrons in our DFT code. If that leaves no O or no metal, the most changed one is added, which is that within 4 Å whose 1s level the defect moves most, up or down. In, Ga and Zn count as bonded to O within 2.65, 2.35 and 2.5 Å, and to H within 2.45, 2.2 and 2.25, and H to O within 1.3.", "film's_making": "The film is modelled by 8 cubic, periodic and stoichiometric cells of 168 atoms, with no surface and no hydrogen of their own. A learned potential cooled each from a melt, at 10 K/ps from 1,900 to 700 K, at no pressure. r²SCAN relaxed the cells to zero pressure, though a cube keeps a shear stress of about 1 GPa, and aged them: it put a vacancy (neutral, and +2) or a proton at each O, or a hydride beside each metal atom, relaxed, undid that and relaxed again, and kept any form that was over 0.04 eV lower with no O–O or metal–metal bond. A wider search can still find lower ones. A sputtered or ALD film isn't made so, and its structure may differ.", "known_errors": "An initial-state shift can have the wrong sign beside a defect: in our first 450 or so defects, r²SCAN's hole added 0.4 to 1.0 eV at a hydroxyl, and took 0.3 to 1.0 eV from a metal with trapped electrons, 0.2 ± 0.1 from a hydride's metal and 0.1 ± 0.2 from an O beside a vacancy. Beside a charged defect that was alone, with no free carriers, the shifts would be roughly 0.2 eV higher for each positive charge and lower for each negative one, which can be 100% of them, and that isn't added. The few drawn atoms leave the zero of the shifts with a hole unsure by about 0.04 eV, or 8% of a shift of 0.5 eV. In five defects' cells, a cutoff of 600 eV or four k-points moved r²SCAN's shifts by at most 0.01 eV, or 2% of their mean size. Between gases, such shifts were within about 5% of those of PySCF with all electrons, though each metal had only two or three gases. No larger cell was tried, and no second code has repeated a film.", "lab_check": "Against hydroxyls' measured O 1s shifts in eight crystalline hydroxides and oxyhydroxides, r²SCAN's were 14% (0.16 eV) off on average, mostly too small, which passes our bar of 25%. LAK's and HSE06's were 12% off. In amorphous InGaZnO₄, ZnGa₂O₄ and ZnAl₂O₄, seven separations of O 1s from a metal's line, less the same in that metal's own oxide, were 92% (0.23 eV) off in r²SCAN, which misses that bar, though the sources themselves scatter by 0.1 to 0.3 eV. The shifts of metal–metal bonds in GaSe and InSe had the right sign and were 33% too small, but are too few for a test. No shift at a vacancy or a hydride was checked.", "series": "XPS shifts: single H atoms in oxygen vacancies in amorphous In–Ga–Zn oxide (In:Ga:Zn = 3:1:1)", "cell": {"name": "cell 7, site 151", "atoms_with_no_defect": "In42 Ga14 Zn14 O98", "side_Å": 12.91, "film's_density_g/cm³": 6.27}, "charge": "−1", "hydrogen_is": "H on metal", "metals_about_the_vacant_site_in_the_perfect_film": "In4", "atoms_within_4_Å_of_the_defect_or_described_below,_by_their_numbers_in_this_cell,_xyz_in_Å": "the vacant site: -0.54 -0.20 0.13; H 167: 0.00 0.00 0.00; In 5: 0.62 -0.18 -1.62; In 11: -1.19 -1.21 1.85; In 20: 1.89 -0.11 1.48; O 150: -2.24 -1.95 0.13; In 26: -1.48 1.64 1.49; In 7: -2.97 -0.34 -0.86; O 156: 0.82 -1.79 1.80; O 80: -1.46 0.48 -2.32; O 106: 0.66 1.54 2.16; O 144: 2.53 -0.97 -0.51; O 139: -0.34 2.78 -0.07; O 153: -3.29 1.19 0.46; O 142: 1.43 1.53 -2.45; Zn 69: -0.90 2.55 -1.95; O 145: 0.81 -1.96 -2.67; O 85: 3.04 1.48 0.59; In 31: 1.60 3.11 0.94; In 29: 2.15 -2.97 -1.21", "about_this_form": ["A wider search in r²SCAN has since found a lower form at this site and charge.", "In r²SCAN this form's highest filled level lies over the conduction edge or within 0.3 eV of it, so in a larger cell the band may take its electrons.", "Its H is bonded as at charge +1, and metals nearby trap the two further electrons. Except in Ga-rich films with no In, such forms nearly always lie over their site's form at +1 in HSE06, even with the Fermi level at the conduction edge."], "atoms": [{"line": "O 1s of atom 106", "is": "the most changed O within 4 Å", "neighbours_(and_how_many_O_each_metal_has)": "In at 2.12 Å (5 O), In at 2.16 Å (5 O), In at 2.20 Å (6 O), In at 2.24 Å (5 O)", "from_the_defect_Å": 2.73, "in_the_perfect_film": "In at 2.12 Å (6 O), In at 2.12 Å (5 O), In at 2.13 Å (5 O), In at 2.26 Å (6 O)", "moved_from_there_Å": 0.1, "initial-state_shift_in_r²SCAN_eV": -0.34, "of_which_the_change_from_the_perfect_film_eV": -0.31, "shift_with_the_hole_eV": {"r²SCAN": -0.57, "LAK": -0.61, "HSE06": -0.59}}, {"line": "In 3d of atom 5", "is": "the nearest metal to an H on metal", "neighbours": "O at 2.06, 2.08, 2.29 and 2.35 Å; H at 1.75 Å; nearest metal Zn at 3.14 Å", "from_the_defect_Å": 1.75, "in_the_perfect_film": "O at 2.06, 2.09, 2.12, 2.23 and 2.26 Å; nearest metal Zn at 3.12 Å", "moved_from_there_Å": 0.1, "initial-state_shift_in_r²SCAN_eV": 0.2, "of_which_the_change_from_the_perfect_film_eV": 0.12, "shift_with_the_hole_eV": {"r²SCAN": 0.01, "LAK": -0.01, "HSE06": -0.03}}, {"line": "In 3d of atom 11", "is": "a metal with a share of the trapped electrons", "neighbours": "O at 2.09, 2.14 and 2.15 Å; nearest metal In at 2.89 Å", "from_the_defect_Å": 2.1, "in_the_perfect_film": "O at 2.02, 2.03, 2.14, 2.14 and 2.24 Å; nearest metal In at 3.20 Å", "moved_from_there_Å": 1.49, "s_electrons_gained_in_r²SCAN": 0.17, "initial-state_shift_in_r²SCAN_eV": -0.22, "of_which_the_change_from_the_perfect_film_eV": 0.22, "shift_with_the_hole_eV": {"r²SCAN": -0.86, "LAK": -0.93, "HSE06": -0.92}}, {"line": "In 3d of atom 26", "is": "a metal with a share of the trapped electrons", "neighbours": "O at 2.13, 2.24, 2.25, 2.26 and 2.31 Å; nearest metal In at 2.89 Å", "from_the_defect_Å": 2.47, "in_the_perfect_film": "O at 2.05, 2.12, 2.18, 2.27, 2.33 and 2.34 Å; nearest metal In at 3.19 Å", "moved_from_there_Å": 0.2, "s_electrons_gained_in_r²SCAN": 0.07, "initial-state_shift_in_r²SCAN_eV": 0.1, "of_which_the_change_from_the_perfect_film_eV": -0.01, "shift_with_the_hole_eV": {"r²SCAN": -0.39, "LAK": -0.44, "HSE06": -0.47}}], "other_atoms_within_4_Å": {"columns": "the atom (and its neighbours), its distance from the defect in Å, its initial-state shift in r²SCAN, and the change in that from the perfect film, in eV", "rows": ["In 20 (5 O and 1 H, was 5 O) 2.40 -0.41 0.03", "O 150 (In2Ga) 2.44 -0.22 0.05", "In 7 (5 O, was 6 O) 2.63 0.15 0.00", "O 156 (In3) 2.67 -0.87 0.05", "O 80 (In3Zn) 2.70 0.36 0.08", "O 144 (In4) 2.76 -0.14 -0.10", "O 139 (In3Zn) 2.80 -0.28 -0.13", "O 153 (In3Zn, was In3) 3.10 -0.15 0.04", "O 142 (InGaZn) 3.22 0.08 -0.09", "Zn 69 (4 O) 3.33 -0.14 -0.04", "O 145 (In4) 3.41 0.34 0.06", "O 85 (In3GaZn) 3.43 0.01 -0.08", "In 31 (6 O) 3.62 -0.44 -0.08", "In 29 (5 O, was 6 O) 3.86 -0.13 -0.30"]}, "initial-state_shifts_in_r²SCAN_of_the_cell's_97_O": {"mean_change_from_the_perfect_film_of_the_10_within_4_Å_eV": -0.04, "greatest_eV": {"here": 0.77, "at_the_same_sites_in_the_perfect_film": 0.7}, "number_over_+0.8_eV": {"here": 0, "at_the_same_sites_in_the_perfect_film": 0}}, "rough_addition_to_the_shifts_beside_the_defect_if_it_were_alone,_with_no_background_or_free_carriers,_as_a_point_charge_in_the_film's_calculated_static_permittivity_eV": -0.19, "mean_seconds_for_one_hole_on_16_vCPUs,_with_the_last_two_starting_from_r²SCAN's_orbitals": {"the start in PBEsol": 218, "r²SCAN": 384, "LAK": 490, "HSE06": 2391}, "run_times": ["r²SCAN ground state, with core levels and field gradients, in VASP, 2 runs (168 atoms): 570 to 625 s each on 16 vCPUs (Intel Xeon).", "single points with a core hole in r²SCAN, then LAK, then HSE06, in VASP, 4 runs (168 atoms): 3,013 to 3,708 s each on 16 vCPUs (AMD EPYC, Intel Xeon).", "LAK ground state, with core levels and field gradients, in VASP (168 atoms): 1,557 s on 16 vCPUs (AMD EPYC).", "HSE06 ground state, with core levels and field gradients, in VASP (168 atoms): 3,338 s on 16 vCPUs (AMD EPYC)."]}